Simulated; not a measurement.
{"formula": "Sc2Mg7", "space_group": "P-31m", "property": "electric field gradients and quadrupole couplings", "method": {"name": "r²SCAN", "program": "dft", "known_error": "In our tests on 74 crystals, none a known magnet or with a U, 83 quadrupole couplings lay typically 10% from the measured ones, but small ones can be far off, and in four salts with nearly degenerate d orbitals Fe's Mössbauer splittings were mostly 1.6 to 3 times too large."}, "notes": ["The gradients are for atoms at rest. Vzz is the tensor's principal value of largest size. A coupling is the size of eQVzz/h, for the isotope's tabulated quadrupole moment Q (Stone, IAEA, INDC(NDS)-0833, 2021). A site's number counts its element's sites in the structure's order."], "caution": "Some of these results are doubtful; see the notes after them.", "values": {"sites": {"Sc": {"Vzz_1e21_V_per_m2": 1.13, "asymmetry": 0.95, "Vzz_axis": "along c", "isotope": "45Sc", "quadrupole_coupling_size_MHz": 6.0, "highest_NQR_line_MHz": 1.16}, "Mg1": {"Vzz_1e21_V_per_m2": 1.32, "asymmetry": 0.07, "isotope": "25Mg", "quadrupole_coupling_size_MHz": 6.33, "highest_NQR_line_MHz": 1.9}, "Mg2": {"Vzz_1e21_V_per_m2": -0.61, "asymmetry": 0.3, "isotope": "25Mg", "quadrupole_coupling_size_MHz": 2.96, "highest_NQR_line_MHz": 0.871}}}, "structure": {"cell": {"a": 5.579, "c": 7.769}, "sites": [["Sc", "2c", "1/3", "2/3", 0], ["Mg", "1a", 0, 0, 0], ["Mg", "6k", 0.3295, 0, 0.3323]], "relaxed_in": "r²SCAN", "starting_structure": "a calculated one from the Alexandria database"}, "ground_state": {"method": "r²SCAN", "program": "dft", "energy_above_hull_meV_per_atom": 48, "magnetic_order": "antiferromagnetic", "kind_of_order_is_decided_in_this_method": false}, "notes_on_the_results": {"notes": ["At Sc, a coarser mesh of k-points changes the gradient by 5%.", "At Mg1 and Mg2, a coarser mesh of k-points may change the gradient by up to a quarter, or by 0.04 × 10²¹ V/m² where it is small.", "The gradients are those of the magnetic state, whose order, uneven filling of the orbitals or slight distortion can give a site a gradient or an asymmetry that the structure's symmetry forbids. Where it makes a site's atoms differ, the largest is given. Vzz runs from −0.61 to −0.56 at Mg2. An NQR line leaves out the hyperfine field of that order, which would split it.", "Where the asymmetry is near 1, Vzz's sign and axis say little.", "The remaining notes are on the crystal's structure and ground state.", "The magnetic order is undecided, since the lowest states are too close to rank with confidence. DFT often gives a metal weak moments that the real one lacks, so this one's may not be real."]}, "run_times": {"this_property": ["r²SCAN single point with electric field gradients, 2 runs (18 atoms, spin-polarised): 88 s (216 k-points) and 2.6 min (448 k-points) on 16 vCPUs (AMD EPYC)."]}}